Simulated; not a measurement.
{"formula": "MgZn7O8", "space_group": "Cm", "property": "surface energy and band edges", "of": {"face": "(0 0 1)", "terminations": ["Zn2O2, with Zn2O2 at 0.94 Å and Zn2O2 at 2.81 Å beneath it as cut", "MgZnO2, with Zn2O2 at 0.93 Å beneath it as cut"]}, "method": {"name": "r²SCAN on a slab, with HSE06 for the band edges that are marked so", "program": "dft", "known_error": "In our tests on ten faces, ionisation energies were on average 0.4 eV off in HSE06 and 0.8 in r²SCAN, and up to 1.1 and 1.7 too low (MgO), and seven faces' affinities 0.3 and 0.4 eV off on average, and up to 0.9 and 1.2; the surface energy is untested."}, "notes": ["The band edges are the crystal's own, and leave out the face's states in the gap, which either side may hold.", "The cut breaks 8.9 Zn–O (1.97 to 1.98 Å) and 3.0 Mg–O (1.96 Å) bonds per nm², for the two new faces together.", "The slab's two sides differ, so its energy and stress are their means, and any pair of numbers is in the order of the terminations.", "The slab is bare and stoichiometric. A learned potential (PET-OMat) chose its cut and starting positions, from which r²SCAN relaxed it, with its middle held. A reconstruction may have been missed.", "The remaining notes are on the crystal's structure and ground state.", "The gap of an oxide of Zn, Cd, In or tetravalent Sn in r²SCAN is often half the real one."], "caution": "Some of these results are doubtful; see the notes after them.", "values": {"mean_surface_energy_J_per_m2": 1.19, "ionisation_energy_eV": [6.33, 5.62], "electron_affinity_eV": [4.79, 4.08], "ionisation_energy_hse06_eV": [7.14, 6.48], "electron_affinity_hse06_eV": [4.32, 3.66], "filled_surface_states_above_valence_top_eV": 0.46, "mean_tensile_surface_stress_averaged_over_directions_N_per_m": -1.2, "outer_atoms_move_out_from_slab_middle_A": [{"O": -0.04, "Zn": -0.33}, {"Zn": -0.38, "O": -0.05, "Mg": -0.19}]}, "structure": {"cell": {"a": 10.398, "b": 6.478, "c": 7.649, "beta": 132.82}, "sites": [["Mg", "2a", 0, 0, 0], ["Zn", "2a", 0.0854, 0, 0.6678], ["Zn", "2a", 0.5023, 0, 0.0019], ["Zn", "2a", 0.5832, 0, 0.6656], ["Zn", "4b", 0.2499, 0.2514, 0.4994], ["Zn", "4b", 0.3349, 0.2482, 0.167], ["O", "2a", 0.1894, 0, 0.9999], ["O", "2a", 0.2754, 0, 0.6672], ["O", "2a", 0.6926, 0, 0.0006], ["O", "2a", 0.775, 0, 0.6682], ["O", "4b", 0.0245, 0.2493, 0.166], ["O", "4b", 0.441, 0.2505, 0.5001]], "relaxed_in": "r²SCAN", "starting_structure": "an ordered model of a disordered alloy, made by putting other elements into a structure from the Materials Project or the Crystallography Open Database and relaxing it with the learned potential PET-OMat", "slab": {"atoms": 48, "thickness_A": 16.8, "surface_cell": {"a": 6.13, "b": 6.13, "gamma": 116.2}}}, "ground_state": {"method": "r²SCAN", "program": "dft", "energy_above_hull_meV_per_atom": 12, "magnetic_order": "none"}, "notes_on_the_results": {"notes": ["The surface stress isn't converged with thickness: a thinner slab gives -0.7 N/m.", "Another cut of this face gives 1.13 J/m², as the mean of its two sides."]}, "run_times": {"this_property": ["The learned potential PET-OMat, first guess at the structure, which DFT may not use (16 atoms): 9 s on 4 vCPUs (AMD EPYC).", "The learned potential PET-OMat, screening and relaxations of candidate slabs, 3 runs (at most 128 atoms): from 51 s (1 face) to 6.5 min (14 faces) on 16 vCPUs, summing to 8.2 min.", "r²SCAN single point, 12 runs (cell with vacuum): from 10 s (64 atoms, 4 k-points) to 60 s (96 atoms, 9 k-points) on 16 vCPUs (AMD EPYC), summing to 5.7 min.", "r²SCAN single point, 7 runs: from 7 s (32 atoms, 4 k-points, cell with vacuum) to 35 s (32 atoms, 16 k-points, cell with vacuum) on 4 vCPUs (AMD EPYC), summing to 1.8 min.", "r²SCAN relaxation in a fixed cell, 8 runs (cell with vacuum): from 14 s (32 atoms, 9 k-points, 4 steps) to 80 s (96 atoms, 9 k-points, 4 steps) on 16 vCPUs (AMD EPYC), summing to 4.6 min.", "r²SCAN single point with band energies, 4 runs (cell with vacuum): from 19 s (48 atoms, 16 k-points, bands at 13 k-points) to 2.1 min (96 atoms, 9 k-points, bands at 20 k-points) on 16 vCPUs (AMD EPYC), summing to 4.7 min.", "r²SCAN single point with band energies, 2 runs (16 atoms, bands at 1 k-point): 7 s (45 k-points) and 8 s (32 k-points) on 4 vCPUs (AMD EPYC).", "HSE06 single point (16 atoms, 45 k-points): 15 s on 16 vCPUs (AMD EPYC).", "HSE06 single point, 4 runs (4 k-points, cell with vacuum): from 1.9 min (32 atoms) to 20 min (64 atoms) on 16 vCPUs (AMD EPYC), summing to 42 min.", "Together these used 17 vCPU-hours.", "These runs were for 4 cuts of its faces together."]}}